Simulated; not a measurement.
{"formula": "TlBC4N4", "space_group": "I4_1/a", "property": "orbital make-up of the electronic states", "method": {"name": "r²SCAN, with Löwdin's projections of the states", "program": "our DFT code", "known_error": "In our tests on 61 crystals, our DFT code and VASP agreed within 0.05 eV on a centre and 1 point on a share nine times in ten, but another choice of orbitals often changes a share by 10 to 60% of itself, and typically moves a centre by 0.1 eV, or by 0.3 for an early metal's d and 0.7 for a metal's p."}, "notes": ["Our DFT code projects the states on free atoms' orbitals, made orthogonal by Löwdin's method, and our own script averages over energy, so counts and shares are approximate.", "A shell's centre is the mean energy of the middle 80% of its filled states, over all its element's atoms, and its marks are the means around their 10% and 90% points. Its count includes its share of the bonds, so a formally empty shell has one too.", "What a shell has below the lowest energy that is counted, as in the 2s bands of N, O and F, is left out, so its count can be short.", "Energies are from the valence-band top, and states are counted down to −12 eV, or −17 for Tl 6s. A shell may have gaps between its marks, so its centre is a mean and needn't be a level. Weight in a distant band can pull a mark far out, and the centre too.", "The shares of the highest filled and the lowest empty state are means over any states that are degenerate with them. Those within 0.3 eV can differ, since a flatter band nearby can outweigh that state.", "The rest of the states lies in shells that aren't named, such as most elements' outer s, or in no orbital, as between the atoms.", "These states are calculated without spin–orbit coupling, which would split Tl 6p.", "The remaining notes are on the crystal's structure and ground state.", "The gap in r²SCAN is typically 20 to 30% too narrow, by our tests.", "With spin–orbit coupling a gap in r²SCAN is usually too narrow, so it needn't be nearer the real one than the gap without."], "structure": {"origin_choice": 2, "cell": {"a": 7.032, "c": 14.376}, "sites": [["Tl", "4a", 0, 0.25, 0.125], ["B", "4b", 0, 0.25, 0.625], ["C", "16f", 0.1102, 0.3997, 0.6874], ["N", "16f", 0.1929, 0.0102, 0.2692]], "relaxed_in": "r²SCAN", "starting_structure": "a measured one from the Crystallography Open Database"}, "values": {"filled_shells": {"Tl 6s": {"electrons_per_atom": 2.0, "centre_eV": -1.33, "lower_mark_eV": -3.8, "upper_mark_eV": -0.1}, "Tl 6p": {"electrons_per_atom": 0.4, "centre_eV": -2.55, "lower_mark_eV": -3.4, "upper_mark_eV": -1.6}, "B 2p": {"electrons_per_atom": 2.3, "centre_eV": -5.64, "lower_mark_eV": -6.1, "upper_mark_eV": -2.1}, "C 2p": {"electrons_per_atom": 2.5, "centre_eV": -2.92, "lower_mark_eV": -8.3, "upper_mark_eV": -1.2}, "N 2p": {"electrons_per_atom": 3.5, "centre_eV": -1.96, "lower_mark_eV": -3.3, "upper_mark_eV": -1.2}}, "shares_within_0.3_eV_of_the_valence_band_top_percent": {"Tl 6s": 57, "N 2p": 19, "C 2p": 16, "B 2p": 1, "the rest": 8}, "shares_within_0.3_eV_of_the_conduction_band_bottom_percent": {"C 2p": 39, "N 2p": 28, "Tl 6p": 18, "B 2p": 4, "the rest": 11}, "shares_of_the_highest_filled_state_percent": {"Tl 6s": 53, "N 2p": 20, "C 2p": 19, "B 2p": 1, "the rest": 7}, "shares_of_the_lowest_empty_state_percent": {"C 2p": 38, "N 2p": 27, "Tl 6p": 21, "B 2p": 4, "the rest": 10}}, "ground_state": {"method": "r²SCAN", "program": "our DFT code", "energy_above_hull_meV_per_atom": 487, "magnetic_order": "none"}, "run_times": {"this_property": ["Our DFT code, r²SCAN single point with density of states (20 atoms, 4×4×4 k-mesh, 9×9×9 k-mesh for the density of states): 35 s on 16 vCPUs (Intel Xeon)."]}}